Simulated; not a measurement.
{"formula": "C5H10N7NaO2", "space_group": "P-1", "property": "Bader charges", "method": {"name": "r²SCAN+rVV10, with Bader's analysis of the density", "program": "our DFT code", "known_error": "In our tests on over 100 crystals, our DFT code's and VASP's mean charges of an element differed by 0.01 e in the median, and by about 0.3 e at most, in perchlorates, where our DFT code's match a calculation with all the electrons."}, "notes": ["Sites are numbered by element in the order of the structure's list, and are given only where an element's atoms differ by 0.05 e or more.", "A Bader charge is not an oxidation state: in a salt it's usually smaller, and in an alloy it also counts how the atoms share the space.", "Our own script averages the atoms' charges, and gives any maximum of the density on a bond between two like atoms of a non-metal or metalloid to those atoms.", "The remaining notes are on the crystal's structure and ground state.", "The gap in r²SCAN+rVV10 is typically 20 to 30% too narrow, by our tests."], "values": {"mean_charges_e": {"Na": 0.89, "C": 0.71, "O": -1.3, "N": -0.7, "H": 0.3}, "charges_of_unlike_sites_e": {"C1": 0.35, "C2": 1.08, "C3": 1.07, "C4": 1.03, "C5": 0.04, "N1": -0.9, "N2": -0.76, "N3": -1.28, "N4": -0.78, "N5": -0.19, "N6": -0.77, "N7": -0.19, "H1": 0.62, "H2": 0.09, "H3": 0.09, "H4": 0.61, "H5": 0.15, "H6": 0.62, "H7": 0.11, "H8": 0.62, "H9": 0.05, "H10": 0.05}, "mean_basin_volumes_Å3": {"Na": 8.9, "C": 8.0, "O": 20.0, "N": 13.4, "H": 4.4}}, "structure": {"cell": {"a": 6.919, "b": 8.124, "c": 8.423, "alpha": 92.73, "beta": 91.83, "gamma": 106.25}, "sites": [["Na", "2i", 0.1352, 0.0807, 0.1683], ["C", "2i", 0.1984, 0.5624, 0.6797], ["C", "2i", 0.2136, 0.3475, 0.8823], ["C", "2i", 0.25, 0.5137, 0.0864], ["C", "2i", 0.3953, 0.7599, 0.484], ["C", "2i", 0.4031, 0.676, 0.6363], ["O", "2i", 0.108, 0.1899, 0.4185], ["O", "2i", 0.2013, 0.9516, 0.9245], ["N", "2i", 0.2122, 0.5029, 0.8383], ["N", "2i", 0.2363, 0.6122, 0.9685], ["N", "2i", 0.2369, 0.349, 0.0395], ["N", "2i", 0.2374, 0.8051, 0.4249], ["N", "2i", 0.3004, 0.8854, 0.2929], ["N", "2i", 0.4477, 0.1908, 0.6083], ["N", "2i", 0.4881, 0.8877, 0.2735], ["H", "2i", -0.0154, 0.1799, 0.4772], ["H", "2i", 0.0851, 0.6326, 0.6789], ["H", "2i", 0.1466, 0.4491, 0.5979], ["H", "2i", 0.2094, 0.1768, 0.4972], ["H", "2i", 0.2009, 0.2409, 0.7975], ["H", "2i", 0.2182, 0.8393, 0.9482], ["H", "2i", 0.2679, 0.5618, 0.2092], ["H", "2i", 0.32, 1.0073, 0.8649], ["H", "2i", 0.4585, 0.776, 0.7319], ["H", "2i", 0.5122, 0.6014, 0.63]], "relaxed_in": "r²SCAN+rVV10", "starting_structure": "a measured one from the Crystallography Open Database"}, "ground_state": {"method": "r²SCAN+rVV10", "program": "our DFT code", "energy_above_hull_meV_per_atom": 188, "magnetic_order": "none"}, "notes_on_the_results": {"notes": ["The remaining notes are on the crystal's structure and ground state.", "Its volume ends 5% smaller than in the measured structure from which it began. The calculation leaves out thermal and zero-point expansion."]}, "run_times": {"this_property": ["Our DFT code, r²SCAN+rVV10 single point with Bader charges (50 atoms, 96 k-points): 33 s on 16 vCPUs (AMD EPYC)."]}}